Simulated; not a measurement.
{"material": "amorphous SiO₂/largely crystalline HfO₂ with an oxide layer of 75% Li and 25% Ta", "family": "dipole layers between amorphous silica and largely crystalline hafnia", "design": {"dopant": "Ta", "codopant": "Li", "share": 75}, "added_cations_1e14_per_cm2": {"Li": 5.44, "Ta": 1.81}, "method": "Learned potentials made this structure. NEP89 quenched the two films, and PET-MAD relaxed them, and then, with every mass set to 25 u, melted the middle of the stack at 5000 K, held it at 3200 K for 4.5 ps, cooled it to 1400 K in 9 ps and then to 100 K, and relaxed it. r²SCAN at 500 eV (PAW, Γ point, dipole correction) then relaxed it for up to 12 steps, towards 0.12 eV/Å. Atoms tagged 0 stayed where the potentials put them, and those tagged 2 moved as one body. The undoped stacks' and crystalline oxides' values were calculated beforehand in the DFT code, with the same PAW files. A threshold shift is the vacuum step of a blank, which is the same stack with a layer of HfO₂, less this stack's.", "check_against_measurements": "This method missed its check: for six elements, differences between mean shifts were 0.32 V off, where 0.25 was allowed and predicting no change gives 0.44. That supports a large change's direction, and not its size. The other quantities are unchecked. No measured shift was compared for Li.", "limits": "There is no silicon channel, gate metal or fixed charge, and the layer was put at the interface by hand. The potentials have no explicit long-range electrostatics. PET-MAD's energies favour large dipoles more than r²SCAN's do, so it probably exaggerates differences between layers. The slab's free faces can set its gap. The melt's height is fixed by an assumed volume for each oxide, which the added thickness mostly repeats.", "note": "This is one small glass. Its step scatters from glass to glass by 0.6 to 1.2 V, depending on the layer, so only the mean of many is a prediction. A state's shares are as the DFT code divides it among the atoms, and another division would give other shares.", "zero_of_the_shifts": "The blank only adds HfO₂ to HfO₂, which should shift nothing, yet its vacuum step lies 0.26 ± 0.05 V from that of the stack with no layer, for an unknown cause. So the zero of these shifts is unsure by about that much, and those from the blank were mostly more negative than the measured ones.", "threshold_shift_of_all_cells_V": {"mean": -0.899, "standard_error": 0.077, "cells": 127, "mean_from_the_stack_with_no_layer": -0.644}, "r2SCAN": {"vacuum_step_hafnia_less_silica_eV": -0.043, "slab_gap_eV": 3.743, "highest_filled_state_shares": {"Si": 0.0, "O": 0.95, "Hf": 0.05, "Li": 0.0, "Ta": 0.0}, "lowest_empty_state_shares": {"Si": 0.04, "O": 0.38, "Hf": 0.03, "Li": 0.02, "Ta": 0.53}, "threshold_shift_V": -1.558, "largest_force_left_eV_per_angstrom": 0.12, "dopants": {"Li": {"effective_coordination_number": 3.4, "oxygen_bond_angstrom": 2.005, "share_of_its_oxygens_on_Si": 0.53, "share_of_its_oxygens_on_Hf": 0.53}, "Ta": {"effective_coordination_number": 4.63, "oxygen_bond_angstrom": 1.908, "share_of_its_oxygens_on_Si": 0.4, "share_of_its_oxygens_on_Hf": 0.5}}, "Si_O_Si_bridges": 43, "oxygens_on_one_Si": 10, "O_O_bonds": 0}, "structure_from_the_learned_potentials": {"cell_angstrom": [10.5, 10.5, 28.0], "elements": "Si Si Si Si O Si O O O O O O O O Si O Si O O O O Si Si O Si O Si Si O Si O Si O O Si O O Si Si O Si O O O Si O Si O O O O O O O O Si O O O Si O O O O O O Si O O O Si O O O O Hf Hf Hf O O Hf O Hf O Hf O O Hf O O Hf Hf O O Hf Hf O O Hf Hf O O O O Hf O O Hf O Hf O O Hf O O O O O O O Hf O O O O Hf Hf O O O O O Hf Hf O O O O O O O O Hf Hf Li O Li O O O O O Li Li O Ta Li Ta O Li", "tags": "1011010101001010100110011001000000101001000111001101111100101101010111101222222221111221111221211111112211122121212122121112112122111222121222221111111111111111", "positions_angstrom": [[5.647, 1.231, 10.845], [0.029, 0.477, 6.257], [2.42, 4.589, 15.877], [1.31, 0.962, 9.844], [0.359, 4.674, 5.617], [9.598, 2.89, 11.137], [9.82, 3.483, 7.64], [9.002, 2.111, 12.431], [0.684, 6.24, 7.827], [3.086, 9.776, 13.186], [0.181, 1.954, 5.605], [3.672, 9.9, 7.909], [10.381, 7.098, 10.382], [10.15, 7.222, 5.628], [5.045, 3.766, 9.44], [7.643, 7.976, 5.706], [10.43, 5.954, 9.228], [6.54, 6.491, 7.504], [8.519, 3.264, 5.337], [5.141, 0.078, 9.844], [1.106, 8.693, 12.04], [5.299, 6.483, 8.516], [2.772, 0.63, 7.307], [5.95, 3.57, 16.309], [7.831, 9.716, 11.36], [7.267, 3.893, 7.559], [9.726, 9.904, 8.778], [3.913, 3.251, 11.995], [4.418, 3.445, 8.008], [9.18, 8.419, 6.133], [9.658, 9.838, 5.457], [4.358, 3.107, 6.438], [4.987, 6.878, 5.426], [2.139, 1.494, 8.535], [1.271, 4.607, 11.531], [1.559, 10.446, 6.465], [6.917, 0.568, 11.581], [0.732, 6.16, 6.197], [6.57, 6.749, 5.916], [5.172, 7.971, 9.159], [3.713, 6.039, 6.088], [9.44, 8.628, 7.752], [3.912, 6.239, 7.692], [6.005, 2.558, 9.951], [4.282, 9.32, 9.329], [1.63, 6.083, 12.135], [8.556, 4.02, 8.514], [9.779, 0.637, 7.701], [4.918, 4.069, 12.943], [9.822, 6.936, 13.083], [2.232, 6.563, 5.696], [0.211, 2.022, 10.358], [5.644, 5.292, 9.562], [7.164, 8.342, 11.714], [8.541, 3.305, 9.987], [0.395, 7.244, 11.954], [7.074, 5.351, 5.266], [8.817, 5.601, 8.837], [7.526, 4.415, 14.26], [9.993, 3.36, 6.028], [0.935, 4.796, 9.925], [4.508, 1.73, 11.907], [3.708, 4.437, 5.74], [0.672, 10.0, 9.471], [3.584, 1.677, 6.349], [2.306, 3.568, 12.281], [7.146, 3.866, 5.934], [3.83, 3.835, 10.482], [3.27, 8.89, 10.536], [8.583, 9.941, 9.919], [2.421, 9.6, 11.742], [5.812, 2.971, 5.704], [8.175, 0.871, 15.07], [0.683, 6.686, 22.681], [7.687, 6.686, 22.674], [4.186, 0.067, 21.204], [5.936, 2.732, 22.304], [7.686, 0.069, 21.205], [5.936, 4.202, 20.911], [9.438, 6.731, 20.719], [9.435, 2.731, 22.311], [6.061, 8.59, 17.344], [5.749, 7.778, 15.461], [0.568, 2.681, 18.705], [0.363, 9.442, 17.679], [5.937, 6.73, 20.718], [9.436, 4.202, 20.92], [5.894, 1.631, 18.668], [0.637, 0.652, 14.303], [4.399, 2.942, 18.58], [7.667, 9.931, 16.79], [7.686, 5.317, 21.201], [7.682, 3.879, 22.731], [0.647, 7.811, 18.732], [0.686, 5.319, 21.207], [0.247, 4.218, 17.251], [9.729, 5.926, 16.844], [1.024, 0.216, 19.045], [2.281, 10.039, 15.012], [2.476, 1.866, 18.51], [2.279, 3.393, 17.006], [0.922, 4.514, 15.235], [2.432, 1.482, 20.722], [2.435, 9.455, 20.92], [9.153, 1.891, 18.584], [1.045, 8.799, 15.854], [4.139, 0.402, 19.077], [0.684, 0.069, 21.207], [5.938, 1.479, 20.721], [5.917, 4.71, 18.119], [2.432, 6.733, 20.723], [3.189, 8.349, 18.226], [4.186, 5.318, 21.203], [7.598, 5.633, 18.955], [4.188, 6.684, 22.677], [8.923, 8.539, 17.71], [9.435, 9.454, 20.915], [4.187, 3.877, 22.73], [4.226, 5.563, 18.973], [5.937, 9.451, 20.914], [4.35, 9.669, 17.466], [7.282, 3.037, 18.673], [2.692, 0.501, 16.795], [0.685, 1.437, 22.682], [0.606, 5.364, 19.034], [9.32, 6.748, 18.562], [2.436, 2.731, 22.307], [4.076, 8.977, 15.528], [7.684, 9.128, 22.732], [0.683, 9.129, 22.732], [5.944, 0.591, 16.947], [5.473, 6.523, 13.865], [2.441, 6.626, 18.636], [2.434, 7.982, 22.308], [4.186, 9.126, 22.731], [0.686, 3.879, 22.734], [10.262, 4.132, 11.994], [7.686, 1.436, 22.681], [9.5, 0.424, 17.222], [4.185, 1.435, 22.676], [2.436, 4.204, 20.918], [9.435, 1.482, 20.725], [5.936, 7.98, 22.304], [9.435, 7.98, 22.305], [0.556, 6.73, 15.673], [8.995, 9.854, 12.582], [3.559, 5.684, 13.357], [9.199, 3.1, 16.952], [2.144, 0.608, 11.171], [3.686, 4.7, 14.964], [5.907, 5.981, 16.385], [7.655, 0.388, 19.003], [9.326, 5.11, 13.659], [8.376, 8.101, 13.421], [2.229, 5.973, 16.753], [9.383, 0.79, 13.716], [7.771, 2.966, 15.765], [5.79, 4.684, 14.744], [7.43, 8.719, 15.115], [6.094, 6.993, 12.09]]}, "structure_after_r2SCAN": {"cell_angstrom": [10.5, 10.5, 28.0], "elements": "Si Si Si Si O Si O O O O O O O O Si O Si O O O O Si Si O Si O Si Si O Si O Si O O Si O O Si Si O Si O O O Si O Si O O O O O O O O Si O O O Si O O O O O O Si O O O Si O O O O Hf Hf Hf O O Hf O Hf O Hf O O Hf O O Hf Hf O O Hf Hf O O Hf Hf O O O O Hf O O Hf O Hf O O Hf O O O O O O O Hf O O O O Hf Hf O O O O O Hf Hf O O O O O O O O Hf Hf Li O Li O O O O O Li Li O Ta Li Ta O Li", "tags": "1011010101001010100110011001000000101001000111001101111100101101010111101222222221111221111221211111112211122121212122121112112122111222121222221111111111111111", "positions_angstrom": [[5.572, 1.236, 10.875], [0.029, 0.477, 6.257], [2.104, 4.754, 15.503], [1.269, 0.994, 9.82], [0.359, 4.674, 5.617], [9.545, 2.918, 11.095], [9.82, 3.483, 7.64], [8.846, 2.153, 12.319], [0.684, 6.24, 7.827], [3.082, 9.838, 13.061], [0.181, 1.954, 5.605], [3.672, 9.9, 7.909], [10.34, 7.127, 10.368], [10.15, 7.222, 5.628], [5.003, 3.765, 9.452], [7.643, 7.976, 5.706], [10.416, 5.971, 9.226], [6.54, 6.491, 7.504], [8.519, 3.264, 5.337], [5.047, 0.081, 9.886], [1.062, 8.736, 12.013], [5.299, 6.483, 8.516], [2.772, 0.63, 7.307], [5.665, 3.717, 16.078], [7.779, 9.71, 11.305], [7.267, 3.893, 7.559], [9.726, 9.904, 8.778], [3.81, 3.278, 11.943], [4.418, 3.445, 8.008], [9.18, 8.419, 6.133], [9.658, 9.838, 5.457], [4.358, 3.107, 6.438], [4.987, 6.878, 5.426], [2.139, 1.494, 8.535], [1.198, 4.625, 11.525], [1.559, 10.446, 6.465], [6.845, 0.541, 11.568], [0.732, 6.16, 6.197], [6.57, 6.749, 5.916], [5.167, 7.976, 9.145], [3.713, 6.039, 6.088], [9.44, 8.628, 7.752], [3.912, 6.239, 7.692], [5.948, 2.555, 9.973], [4.251, 9.307, 9.326], [1.58, 6.115, 12.092], [8.556, 4.02, 8.514], [9.779, 0.637, 7.701], [4.829, 4.162, 12.789], [9.812, 7.011, 13.105], [2.232, 6.563, 5.696], [0.166, 2.049, 10.323], [5.614, 5.289, 9.57], [7.142, 8.309, 11.575], [8.478, 3.302, 9.954], [0.352, 7.285, 11.94], [7.074, 5.351, 5.266], [8.817, 5.601, 8.837], [7.332, 4.633, 14.102], [9.993, 3.36, 6.028], [0.902, 4.815, 9.912], [4.438, 1.768, 11.92], [3.708, 4.437, 5.74], [0.664, 10.008, 9.465], [3.584, 1.677, 6.349], [2.208, 3.551, 12.231], [7.146, 3.866, 5.934], [3.728, 3.816, 10.412], [3.182, 8.846, 10.459], [8.556, 9.98, 9.881], [2.384, 9.617, 11.658], [5.812, 2.971, 5.704], [7.873, 1.039, 14.845], [0.34, 6.937, 22.337], [7.344, 6.937, 22.33], [3.843, 0.318, 20.859], [5.592, 2.982, 21.96], [7.343, 0.32, 20.861], [5.593, 4.453, 20.567], [9.095, 6.982, 20.374], [9.092, 2.982, 21.966], [5.802, 8.766, 17.116], [5.51, 7.95, 15.228], [0.262, 2.924, 18.373], [0.081, 9.645, 17.369], [5.594, 6.981, 20.374], [9.094, 4.453, 20.576], [5.556, 1.881, 18.313], [0.466, 0.825, 14.118], [4.04, 3.16, 18.272], [7.367, 10.145, 16.552], [7.343, 5.568, 20.857], [7.339, 4.13, 22.387], [0.325, 8.021, 18.422], [0.343, 5.57, 20.862], [-0.049, 4.433, 16.909], [9.409, 6.13, 16.476], [0.689, 0.454, 18.718], [2.071, 10.146, 14.789], [2.153, 2.069, 18.177], [1.954, 3.528, 16.598], [0.608, 4.674, 14.834], [2.09, 1.733, 20.377], [2.092, 9.706, 20.576], [8.854, 2.115, 18.256], [0.76, 8.942, 15.555], [3.82, 0.628, 18.756], [0.341, 0.32, 20.863], [5.595, 1.73, 20.377], [5.607, 4.943, 17.878], [2.089, 6.984, 20.379], [2.835, 8.548, 17.94], [3.843, 5.569, 20.858], [7.284, 5.864, 18.634], [3.844, 6.935, 22.332], [8.645, 8.748, 17.4], [9.092, 9.704, 20.571], [3.844, 4.128, 22.385], [3.884, 5.79, 18.642], [5.594, 9.702, 20.57], [4.089, 9.814, 17.234], [6.983, 3.248, 18.392], [2.406, 0.645, 16.507], [0.342, 1.688, 22.337], [0.258, 5.583, 18.684], [9.017, 6.953, 18.213], [2.093, 2.982, 21.963], [3.808, 9.059, 15.344], [7.341, 9.379, 22.387], [0.34, 9.38, 22.388], [5.609, 0.768, 16.63], [5.263, 6.695, 13.631], [2.093, 6.819, 18.301], [2.092, 8.232, 21.964], [3.843, 9.377, 22.386], [0.343, 4.13, 22.39], [10.182, 4.166, 11.947], [7.343, 1.687, 22.336], [9.222, 0.631, 16.921], [3.842, 1.686, 22.332], [2.093, 4.455, 20.574], [9.092, 1.733, 20.38], [5.593, 8.231, 21.96], [9.092, 8.231, 21.96], [0.209, 6.98, 15.263], [8.923, 9.854, 12.526], [3.442, 6.006, 13.128], [8.899, 3.31, 16.616], [2.134, 0.634, 11.11], [3.419, 4.926, 14.664], [5.634, 6.161, 16.159], [7.323, 0.607, 18.646], [9.366, 5.148, 13.785], [8.26, 8.115, 13.362], [1.844, 6.102, 16.425], [9.194, 0.859, 13.61], [7.48, 3.089, 15.454], [5.582, 4.851, 14.551], [7.178, 8.892, 14.871], [6.106, 6.916, 11.93]]}, "run_times": ["melt and quench of 2 cells with the learned potential PET-MAD, 64 runs (160 atoms): 2,686 to 5,239 s each on 4 vCPUs (AMD EPYC, Intel Xeon).", "r²SCAN relaxation, 127 runs (160 atoms): 99 to 911 s each on 16 vCPUs (AMD EPYC, Intel Xeon).", "HSE06 single point, 3 runs (160 atoms): 622 to 738 s each on 16 vCPUs (Intel Xeon)."]}